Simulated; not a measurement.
{"formula": "YCuSi", "space_group": "P6_3/mmc", "property": "core-level shift in X-ray photoemission", "of": {"line": "Y 3d", "reference": "yttrium, in space group 194"}, "method": {"name": "r²SCAN without spin–orbit coupling, with a core electron lifted to the Fermi level on one atom in a supercell of 108 atoms, and the valence electrons relaxed (ΔSCF). Our own script subtracts the reference crystal's result", "program": "VASP 6.6.1", "known_error": "In our tests on 43 lines of metals it missed the measured shifts by 0.3 eV on average, and Pd's and Pt's in intermetallics were about 0.6 too high."}, "notes": ["A positive shift is a higher binding energy than the reference's. The initial-state part is from the level's depth in the ground state, and the screening part is positive where the hole is screened less well than in the reference. Satellites, vibrations and surfaces are left out.", "The level's depth is from the crystal's own cell, and the screening part from two runs of the supercell with the same settings, with the hole and without. There the hole's atom is a species of its own, and the others may have softer PAW files.", "The reference was calculated at its measured structure."], "values": {"binding_energy_from_the_fermi_level_eV": 156.05, "binding_energy_shift_eV": 0.25, "initial_state_part_eV": -0.08, "screening_part_eV": 0.32, "counted_from": "the Fermi level", "reference_counted_from": "the Fermi level"}, "structure": {"cell": {"a": 4.098, "c": 7.679}, "sites": [["Y", "2a", 0, 0, 0], ["Cu", "2c", "1/3", "2/3", 0.25], ["Si", "2d", "1/3", "2/3", 0.75]], "relaxed_in": "r²SCAN", "starting_structure": "a measured one from the Crystallography Open Database"}, "ground_state": {"method": "r²SCAN", "program": "our DFT code", "energy_above_hull_meV_per_atom": 0, "magnetic_order": "none"}, "notes_on_the_results": {"notes": ["The remaining notes are on the crystal's structure and ground state.", "An estimate puts this formula's other structure higher. It rests on a stored DFT result in ABINIT's r²SCAN, shifted by a fit to the scale of our DFT code's r²SCAN. Only the shift depends on a structure that a learned potential relaxed."]}, "run_times": {"this_property": ["VASP, r²SCAN ground state with its core levels, 2 runs: 54 s (2 atoms, 3,888 k-points) and 64 s (6 atoms, 1,008 k-points) on 16 vCPUs (Intel Xeon).", "VASP, r²SCAN ΔSCF core-level binding energy from a ground state and a core-hole run, 2 runs: 9.4 min (36 atoms, 3×3×3 k-mesh) and 69 min (108 atoms, 18 k-points) on 16 vCPUs (AMD EPYC).", "Together these used 22 vCPU-hours.", "Its runs, timed or not, include those on its reference."]}}